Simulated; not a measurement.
{"formula": "Ca3Pd4Al7", "space_group": "C2/m", "property": "orbital make-up of the electronic states", "method": {"name": "r²SCAN, with Löwdin's projections of the states", "program": "our DFT code", "known_error": "In our tests on 61 crystals, our DFT code and VASP agreed within 0.05 eV on a centre and 1 point on a share nine times in ten, but another choice of orbitals often changes a share by 10 to 60% of itself, and typically moves a centre by 0.1 eV, or by 0.3 for an early metal's d and 0.7 for a metal's p."}, "notes": ["Our DFT code projects the states on free atoms' orbitals, made orthogonal by Löwdin's method, and our own script averages over energy, so counts and shares are approximate.", "A shell's centre is the mean energy of the middle 80% of its filled states, over all its element's atoms, and its marks are the means around their 10% and 90% points. Its count includes its share of the bonds, so a formally empty shell has one too.", "Energies are from the Fermi level, and states are counted down to −12 eV, or −17 for Al 3p. A shell may have gaps between its marks, so its centre is a mean and needn't be a level. Weight in a distant band can pull a mark far out, and the centre too.", "Densities of states are of both spins, and are converged to about 5%, except beside narrow peaks and in dips. Those at the Fermi level are averaged over about 0.1 eV, so beside a steep edge they take in its tail.", "The rest of the states lies in shells that aren't named, such as most elements' outer s, or in no orbital, as between the atoms. Most metals' empty p shells aren't projected on, so their neighbours' counts and shares take in part of that weight.", "The empty d shell of Ca is projected on for the shares, and not for the counts.", "The d shell of Ca is wide enough to take in part of the neighbours' states, so its weight at the Fermi level can be too high."], "values": {"filled_shells": {"Pd 4d": {"electrons_per_atom": 9.4, "centre_eV": -3.7, "lower_mark_eV": -4.8, "upper_mark_eV": -2.4}, "Al 3p": {"electrons_per_atom": 2.4, "centre_eV": -2.96, "lower_mark_eV": -6.6, "upper_mark_eV": -0.5}}, "states_at_the_fermi_level_per_eV_per_atom": 0.34, "mean_states_per_eV_per_atom_in_ranges_from_the_fermi_level": {"−1.5 to 0 eV": 0.43, "−0.3 to 0 eV": 0.39, "0 to 0.3 eV": 0.34, "0 to 1.5 eV": 0.36}, "shares_at_the_fermi_level_percent": {"Al 3p": 53, "Ca 3d": 18, "Pd 4d": 13, "the rest": 15}, "states_at_the_fermi_level_per_eV_per_atom_of_its_element": {"Ca 3d": 0.29, "Pd 4d": 0.16, "Al 3p": 0.37}}, "structure": {"cell": {"a": 15.502, "b": 4.301, "c": 9.442, "beta": 123.96}, "sites": [["Ca", "2a", 0, 0, 0], ["Ca", "4i", 0.3047, 0, 0.3028], ["Pd", "4i", 0.1139, 0, 0.8328], ["Pd", "4i", 0.3357, 0, 0.7087], ["Al", "2c", 0, 0, 0.5], ["Al", "4i", 0.1474, 0, 0.4182], ["Al", "4i", 0.3169, 0, 0.9783], ["Al", "4i", 0.4966, 0, 0.7038]], "relaxed_in": "r²SCAN", "starting_structure": "a calculated one from the Alexandria database"}, "ground_state": {"method": "r²SCAN", "program": "our DFT code", "energy_above_hull_meV_per_atom": 52, "magnetic_order": "none"}, "notes_on_the_results": {"notes": ["Within 1.5 eV of the Fermi level the density of states, per eV and atom and averaged over about 0.1 eV, is highest (0.47) at −1.00 eV. Within 1.5 eV of the Fermi level it is lowest (0.33) at +1.25 eV."]}, "run_times": {"this_property": ["Our DFT code, r²SCAN single point with density of states, 2 runs (14 atoms, 9×9×9 k-mesh, 17×17×17 k-mesh for the density of states): 2.6 min each on 16 vCPUs (AMD EPYC).", "Of these, the runs added for the analysis of the shells (methods run: r²SCAN) used 41 vCPU-minutes.", "Of these, the runs added for the analysis of the Fermi level (methods run: r²SCAN) used 42 vCPU-minutes.", "A calculation may also rest on runs that weren't added for it."]}}